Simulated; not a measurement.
{"formula": "SrIn2Se4", "space_group": "Fddd", "property": "point defect", "of": {"defect": "Sr vacancy", "site": ["Sr", "8b", 0.125, 0.125, 0.625]}, "method": {"name": "r²SCAN+rVV10 supercell at one k-point, searched from several starting structures in PBEsol, corrected for its size, and set against HSE06's band edges", "program": "VASP 6.6.1, with our DFT code for the band edges and the permittivity, and pydefect 0.10.1 for the correction", "known_error": "This sort of defect wasn't checked systematically, but donors' levels deeper than 0.1 eV were 0.4 eV from measured ones on average, and anion vacancies' 0.6 eV, and localised holes were up to 0.8 eV too deep; formation energies were 0.5 eV off for Schottky and Frenkel pairs, nearly all in halides, and a like calculation of neutral oxygen vacancies was 0.8 eV off."}, "notes": ["Charges from +2 to −2 were calculated, in a supercell of 56 atoms whose images lie 12.9 Å apart. There, at one mean-value k-point, away from Γ, VASP relaxed 27 defect structures with PBEsol, and then, with r²SCAN+rVV10, the best at each charge that the defect held. A relaxation stops, often at its first step in the second functional, once it is predicted to gain under 4 meV more in the first or 8 meV in the second, and that gain is counted. One that runs out of steps may have up to 50 meV left. The size correction (after Kumagai and Oba) uses a static permittivity of 8.7 to 11.7 by axis. Of three sites it is on the one that is lowest at a charge of −2, by 0.05 and 0.13 eV in PBEsol. Its other charges were started only there, and on another site its levels may differ.", "The remaining notes are on the crystal's structure and ground state.", "The gap in r²SCAN+rVV10 is typically 20 to 30% too narrow, by our tests."], "caution": "Some of these results are doubtful; see the notes after them.", "structure": {"origin_choice": 2, "cell": {"a": 13.551, "b": 21.907, "c": 21.977}, "sites": [["Sr", "8a", 0.125, 0.125, 0.125], ["Sr", "8b", 0.125, 0.125, 0.625], ["Sr", "16f", 0.125, 0.3722, 0.125], ["In", "32h", 0.0883, 0.0001, 0.9458], ["In", "32h", 0.1248, 0.2506, 0.4888], ["Se", "32h", 0.0014, 0.0901, 0.4999], ["Se", "32h", 0.0012, 0.3409, 0.2498], ["Se", "32h", 0.0094, 0.0014, 0.1577], ["Se", "32h", 0.0178, 0.2514, 0.5889]], "relaxed_in": "r²SCAN+rVV10", "starting_structure": "a calculated one from the Materials Project"}, "values": {"host_band_gap_eV": 2.55, "stable_charges": [2, 0, -1, -2], "transition_levels": [{"charges": "+2/0", "above_valence_band_eV": 0.6, "below_conduction_band_eV": 1.96}, {"charges": "0/-1", "above_valence_band_eV": 0.86, "below_conduction_band_eV": 1.69}, {"charges": "-1/-2", "above_valence_band_eV": 0.86, "below_conduction_band_eV": 1.69, "kind": "hole localised at the defect"}], "formation_energy_with_fermi_level_at_valence_band_top_eV": {"+2": 0.81, "+1": 2.25, "0": 2.01, "-1": 2.87, "-2": 3.73}, "formation_energy_with_fermi_level_in_mid_gap_eV": 1.18, "growth_for_these_energies": {"favours_the_defect": "most", "chemical_potentials_from_elements_at_0_K_eV": {"Sr": -5.07}, "in_equilibrium_with": ["elemental Se", "solid In₂Se₃ (structure by analogy)"]}, "opposite_growth": {"chemical_potentials_from_elements_at_0_K_eV": {"Sr": -3.73}, "in_equilibrium_with": ["solid SrSe from the Materials Project", "solid InSe from the Materials Project"], "adds_to_formation_energy_eV": 1.35}, "unpaired_electrons": {"+2": 0, "0": 0, "-1": 1, "-2": 0}, "capture_of_a_carrier": {"charge_before": -1, "captures": "electron", "zero_phonon_line_eV": 1.69, "relaxation_energy_eV": 0.47, "mean_phonon_energy_meV": 16, "huang_rhys_factor": 29.3, "classical_barrier_to_nonradiative_capture_eV": 0.78, "emission_peak_if_radiative_eV": 1.21, "emission_width_at_300_K_eV": 0.37}}, "ground_state": {"method": "r²SCAN+rVV10", "program": "our DFT code", "energy_above_hull_meV_per_atom": 0, "magnetic_order": "none"}, "notes_on_the_results": {"notes": ["Aligned by the mean electrostatic potential, HSE06's valence-band top lies 0.26 eV below r²SCAN+rVV10's, and its conduction-band bottom 0.16 eV above r²SCAN+rVV10's, whose gap is 2.13 eV with the supercell's settings. Unless it is said below, a deep level stays put while those edges move, so its depth changes by that edge's shift.", "The level (+2/0) takes more than one electron at once (negative U), and there the charge +1 lies 0.84 eV higher. At the level (−1/−2) the hole is localised on a single Se (one with 2 In and 1 Sr neighbours). Its energy is taken from the orbital that it empties, in the distorted cell with that orbital filled, since r²SCAN would spread it out, and moves with the valence-band top from r²SCAN to HSE06.", "At a charge of −2, its 8 nearest Se (at first 3.23 to 3.31 Å away) move about 0.05 Å outwards. At a charge of 0, one Se atom nearby moves 1.8 Å, and then has 1 Se at 2.42 Å and 2 In at 2.71 to 2.87 Å. At a charge of +2, one Se atom nearby moves 4.4 Å, into the empty site, and then has 4 Se at 2.51 to 2.92 Å. At a charge of −1 the defect has the localised hole. 59% of its orbital is on one Se, with 13% on another Se nearby. The first Se's 2 bonds to In, of 2.59 Å, lengthen by 0.08 Å, and its bond to Sr, of 3.22 Å, lengthens by 0.06 Å. The Se moves 0.32 Å relative to those neighbours.", "At a charge of −1 the defect can capture an electron from the conduction-band bottom, which frees 1.69 eV. The atoms then move, by 5.8 amu^½ Å in mass-weighted distance, and give 0.47 eV to phonons, so the emission peaks at 1.21 eV. Of that relaxation, 0.10 eV is the correction for the cell's size, mostly for the ions' polarisation beyond it. The motion and its forces are only those within the cell. By the forces that set off that motion, the phonons' mean energy is 16 meV, and so the Huang–Rhys factor is 29. That makes the band 0.21 eV wide at half its height in the cold, and 0.37 eV at 300 K. The two states' parabolas cross 0.78 eV up, which is the classical barrier to capture without light. Any error in HSE06's gap passes into these energies. Stiff modes rule the phonons' mean energy, so the Huang–Rhys factor is a lower bound. In our tests in GaN, this method's emission peaks were 0.15 to 0.9 eV too low.", "At a charge of +2 and 0 at least one starting structure didn't settle, or rearranged the whole cell, and is left out. At a charge of 0 or above, the vacancy's holes can bond the anions around it in many ways. So further starting structures brought those anions together, or moved one towards the empty site. The most promising new structures, if any, were also relaxed in r²SCAN+rVV10, and count where it finds them clearly lower. A still lower one isn't ruled out.", "With the Fermi level less than 0.68 eV below the conduction-band bottom its energy is below zero, so it would form until it had pushed the Fermi level back.", "The charge −1 is stable by only 0.01 eV, which is within this method's error, so it may not be stable at all. At a charge of +2 it has in effect become Se on Sr's site beside a vacancy of Se. No barrier to that change was calculated, so a plain vacancy may persist, with other levels. Only the nearest neighbours are listed, so longer bonds may be left out. HSE06 often makes so wide a gap too narrow, by a few tenths of an eV or, in the widest, by over 2 eV, so levels may lie further from one edge or both than is given, and one just inside the true gap may be missed. The edges' error also passes into the formation energies of charged states, and of those with a shallow or localised carrier."]}, "run_times": {"this_property": ["Our DFT code, r²SCAN single point, 2 runs (56 atoms): 53 s (2×2×2 k-mesh) and 74 s (3×3×3 k-mesh) on 4 vCPUs (Intel Xeon 6975P-C).", "Our DFT code, r²SCAN single point with band energies, 3 runs (56 atoms): from 82 s (3×3×3 k-mesh, bands at 4 k-points) to 6.0 min (2×2×2 k-mesh, bands at 12 k-points) on 4 vCPUs, summing to 11 min.", "Our DFT code, HSE06 single point with band energies (56 atoms, 4 k-points, bands at 2 k-points): 10 min on 32 vCPUs (AMD EPYC).", "Our DFT code, r²SCAN DFPT Γ-point phonons, permittivity and Born charges with their ground state (56 atoms, 16 k-points, further k-points of its own for the field's response): 14 min on 16 vCPUs (AMD EPYC).", "pydefect, finite-size charge corrections, 27 runs: 2 to 3 s each on 4 vCPUs, summing to 56 s.", "Its runs, timed or not, include those on the perfect crystal, and any on an element, but not those behind its hull of competing phases."]}}